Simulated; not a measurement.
{"property": "XPS core-level shifts at a defect", "host": "wurtzite GaN", "formula": "GaN", "space_group": "P6_3mc", "defect": "P on a site of N next to an interstitial Li", "symbol": "P_N–Li_i(+1)", "charge": 1, "series": ["Core-level shifts of Li in wurtzite GaN", "Core-level shifts of P in wurtzite GaN", "Core-level shifts of the host's atoms around a guest on a site of N next to an interstitial Li in wurtzite GaN"], "method": "Every value is calculated by DFT, and not measured, in the plane-wave PAW program VASP 6.6.1. The cell has 156 sites, on a lattice from r²SCAN in our DFT code, with one mean-value k-point, a cutoff of 410 eV, a finer grid for the density than usual and the PAW files Ga_d_GW, Li_GW, N and P_GW. The start is the lowest state of this charge in an earlier search of many sites, shapes and spins, in r²SCAN and HSE06. Its relaxation is in the meta-GGA r²SCAN, as a closed shell. That state's bonds, charges and core levels are used to choose at most three atoms, within 5.5 Å of the defect. On that structure, r²SCAN, the screened hybrid HSE06 and the GGA PBEsol give each one's binding energy as the difference of two total energies (ΔSCF), without and with a whole core hole. Its electron leaves the cell, the valence electrons relax, and the atoms and the other core electrons are held. The hole has no spin, and there is no spin–orbit coupling. Such an energy holds a constant of the PAW file, so only its shift is given, from a reference in the same supercell. Our own code aligns each cell with the perfect one by its far atoms' core levels, and takes out the potential of a charged defect's images, as Kumagai and Oba's point charges (Phys. Rev. B 89, 195205) in the crystal's calculated static permittivity. Bader charges are from critic2, with the smooth valence density summed in the whole density's basins, so they can differ from all-electron ones. The warm-ups start from neutral atoms' density, which in a charged cell draws a harmless warning from VASP's mixer (BRMIX).", "definitions": "A positive shift is to a higher binding energy. It's that between two peaks of one sample, with one Fermi level, in the limit of few defects. A defect that moves the Fermi level also moves all the peaks together, which isn't counted. A charged defect's own potential is counted, with no screening by free carriers or by a nearby defect of the other sign. The initial-state part is from the Kohn–Sham core level in the ground state, and the screening part is the rest, which is negative where the electrons screen the hole better than at the reference. The final state is the one that an SCF with a closed shell reached, and there are no satellites, widths or intensities. Few atoms lie beside a dilute defect, so a shift doesn't show that its peak could be seen. A small v is a vacancy.", "lab_check": "This method missed its lab check, whose mark was a mean miss of 25%. On 36 shifts of a host's atom with one or two known bonds changed, r²SCAN's mean miss was 0.63 eV, or 56% of the measured shifts' mean size (59% in HSE06 and 52% in PBEsol). Of the 34 that were measured at 0.3 eV or more, it gave 33 the right sign and 1 almost no shift, but it gave the smaller shift of Si–H in silicon the wrong sign. All are lines of O, C, Si, Ge or As, so no metal's line was checked, and none was measured at a lone defect in a bulk crystal. They are of the same bond at a surface, at an interface or in a film, where its strain, screening and charge differ. Our shift was too large in 13 of the 14 where our defect was charged (mostly O–H), and too small in 15 of the 22 where it was neutral. On 6 shifts between two forms of a guest, mostly in heavily doped or implanted samples, r²SCAN's mean miss was 2.55 eV (89%), with every sign right. Most of that miss is from two shifts in SiO₂ between forms of opposite charge, which it made about 2.5 times too large.", "known_error": "In our tests in r²SCAN, a cell about twice as large moved 35 shifts at 16 charged defects by a mean 0.02 eV (1.5% of their mean size) and at most 0.08, and 12 shifts at 6 neutral ones by a mean 0.04 eV (6%) and at most 0.15, at a deep defect in silicon. A cutoff of 600 eV with harder PAW files for the light elements moved 20 shifts by a mean 0.01 eV (0.7%). Like atoms' core levels in the perfect cells differ by up to 0.04 eV, and mostly by under 0.01, so a shift of under 0.1 eV means little. Searching 61 defects again, with three times the random moves, found a lower state at 7 of their 183 stable charges (4%).", "notes": ["In our tests on a few gas molecules, the frozen core of this PAW file for P made P 2p shifts about 8% larger than all-electron ΔSCF's in PySCF."], "lines": [{"line": "Li 1s", "atom": "Li1", "which": "the defect's own Li", "neighbours_in_r²SCAN": "3 N at 1.98 to 1.99 Å, 6 Ga at 2.34 to 2.45 Å and 1 P at 2.54 Å", "Bader_charge_in_r²SCAN_e": 0.81, "against": "the line of Li_Ga(-2) in the same crystal", "shift_eV": {"r²SCAN": 3.85, "HSE06": 3.89, "PBEsol": 3.63}, "agreement_between_methods": "The three methods agree on the sign. They span 0.26 eV, or 7% of their mean size.", "parts_in_r²SCAN_eV": {"initial_state": 4.34, "screening": -0.49}, "alignment_and_images_included_in_r²SCAN_eV": 1.15, "reference_sites_in_r²SCAN": [{"neighbours": "4 N at 2.03 to 2.04 Å", "Bader_charge_e": 0.83}]}, {"line": "P 2p", "atom": "P2", "which": "the defect's own P", "neighbours_in_r²SCAN": "4 Ga at 2.21 to 2.23 Å and 1 Li at 2.54 Å", "Bader_charge_in_r²SCAN_e": -1.09, "against": "the line of P_Ga(+2) in the same crystal", "shift_eV": {"r²SCAN": -5.62, "HSE06": -5.76, "PBEsol": -5.21}, "agreement_between_methods": "The three methods agree on the sign. They span 0.55 eV, or 10% of their mean size.", "parts_in_r²SCAN_eV": {"initial_state": -5.16, "screening": -0.46}, "alignment_and_images_included_in_r²SCAN_eV": -0.26, "reference_sites_in_r²SCAN": [{"neighbours": "4 N at 1.69 to 1.70 Å", "Bader_charge_e": 3.33}]}, {"line": "Ga 2p", "atom": "Ga8", "which": "the Ga whose bonds the defect changes most, or one of several such, which is on or near a site of its own, 2.2 Å from the nearest part of the defect", "neighbours_in_r²SCAN": "3 N at 1.88 to 1.99 Å, 1 P at 2.22 Å and 1 Li at 2.34 Å", "Bader_charge_in_r²SCAN_e": 1.4, "against": "the line of Ga in the perfect crystal", "shift_eV": {"r²SCAN": 0.51, "HSE06": 0.52, "PBEsol": 0.51}, "agreement_between_methods": "The three methods agree on the sign. They span 0.01 eV, or 2% of their mean size.", "parts_in_r²SCAN_eV": {"initial_state": 0.79, "screening": -0.28}, "alignment_and_images_included_in_r²SCAN_eV": 0.4, "reference_sites_in_r²SCAN": [{"neighbours": "4 N at 1.95 Å", "Bader_charge_e": 1.61}]}], "structure_in_r²SCAN": {"shape": "One Li lies between the sites, with 3 N at 1.98 to 1.99 Å, 6 Ga at 2.34 to 2.45 Å and 1 P at 2.54 Å. One P lies on a 4-fold site of N, with 4 Ga at 2.21 to 2.23 Å and 1 Li at 2.54 Å. Those two atoms are 2.54 Å apart.", "largest_force_eV_per_Å": 0.03, "triplet_above_the_closed_shell_at_this_structure_and_k_point_eV": 3.09, "nearest_and_most_shifted_atoms": {"columns": "atom, x, y and z (Å from the defect's middle), Bader charge (e), and initial-state shift (eV; Ga 2p, Li 1s, N 1s and P 2p) from its own site in the perfect crystal, or for one of the defect's own atoms from its reference", "rows": ["Li1 -0.769 -0.446 0.908 +0.81 +4.34", "P2 0.769 0.446 -0.907 -1.09 -5.16", "N3 0.746 -1.417 1.726 -1.65 +0.61", "N4 -0.854 1.355 1.726 -1.65 +0.62", "N5 -2.370 -1.367 1.660 -1.66 +0.63", "Ga6 2.579 1.483 -0.180 +1.45 +0.44", "Ga7 0.778 0.452 -3.131 +1.46 +0.42", "Ga8 -1.029 1.576 -0.246 +1.40 +0.79", "Ga9 0.852 -1.678 -0.247 +1.40 +0.78", "Ga10 -2.491 -1.433 -0.341 +1.58 +0.71", "Ga11 0.856 0.495 2.363 +1.59 +0.76", "Ga12 -0.832 -2.390 2.398 +1.59 +0.57", "Ga13 -2.486 0.477 2.397 +1.59 +0.57", "N14 -0.851 -2.361 -0.902 -1.61 +0.52", "N15 -2.479 0.452 -0.902 -1.61 +0.53", "N16 0.784 -1.432 -3.575 -1.61 +0.28"]}, "references": {"Li_Ga(-2)": "One Li lies on a 4-fold site of Ga, with 4 N at 2.03 to 2.04 Å.", "P_Ga(+2)": "One P lies on a 4-fold site of Ga, with 4 N at 1.69 to 1.70 Å."}, "primitive_cell_Å": ["3.1839 0.0000 0.0000", "-1.5920 2.7574 0.0000", "0.0000 0.0000 5.1846"], "supercell_matrix": [[3, -1, 1], [-2, -3, 2], [1, -2, -2]], "nearest_image_Å": 12.6}, "run_times": ["r²SCAN relaxation in VASP, with core levels and a triplet's single point, 3 runs (156 to 157 atoms): 953 to 1,032 s each on 16 vCPUs (AMD EPYC, Intel Xeon).", "r²SCAN relaxation of the perfect cell in VASP, with core levels (156 atoms): 701 s on 16 vCPUs (AMD EPYC).", "r²SCAN single point in VASP, and its Bader charges in critic2, 4 runs (156 to 157 atoms): 462 to 697 s each on 16 vCPUs (AMD EPYC, Intel Xeon).", "r²SCAN single points without a core hole and with each, in VASP, from a semilocal warm-up, 5 runs (156 to 157 atoms): 570 to 1,293 s each on 16 vCPUs (AMD EPYC).", "HSE06 single point without a core hole, in VASP, from a semilocal warm-up, 4 runs (156 to 157 atoms): 2,186 to 3,015 s each on 16 vCPUs (AMD EPYC, Intel Xeon).", "HSE06 single point with a core hole, in VASP, from a semilocal warm-up, 7 runs (156 to 157 atoms): 1,786 to 3,425 s each on 16 vCPUs (AMD EPYC, Intel Xeon).", "PBEsol single points without a core hole and with each, in VASP, from a semilocal warm-up, 5 runs (156 to 157 atoms): 486 to 928 s each on 16 vCPUs (AMD EPYC).", "PBEsol single point without a core hole, in VASP, from a semilocal warm-up (156 atoms): 181 s on 16 vCPUs (Intel Xeon)."]}